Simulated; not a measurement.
{"formula": "C23H15BrO", "space_group": "P2_1", "property": "spin–orbit splittings at the band edges", "method": {"name": "r²SCAN with spin–orbit coupling", "program": "dft", "known_error": "In our tests on 11 semiconductors with no atom heavier than tellurium, r²SCAN's split-off energies were typically 5% under the measured ones (in Carrier and Wei, arXiv:cond-mat/0403409), while its gaps are usually too narrow, and its spin splittings have had only one test against measurement (Sakano et al., arXiv:1205.3005)."}, "notes": ["The bands, and so the gap, were made self-consistent with spin–orbit coupling, with no atom moved.", "Coordinates of k are in the reciprocal axes of the conventional cell.", "The remaining notes are on the crystal's structure and ground state.", "In a crystal of molecules, the gap in r²SCAN+rVV10 was typically 35 to 45% narrower than by G₀W₀ in our tests."], "values": {"r²SCAN_gap_without_the_coupling_eV": 2.49, "r²SCAN_gap_with_the_coupling_eV": 2.49, "valence_top_at": "zone-boundary point k = (0.5, 0, 0)", "conduction_bottom_at": "near k = (0.21, 0.46, 0.21)", "valence_spin_splitting_meV": 0, "valence_spin_splitting_coefficient_α_eV_Å": "under 0.05", "conduction_spin_splitting_meV": 1}, "structure": {"cell": {"a": 11.134, "b": 6.162, "c": 12.448, "beta": 113.11}, "sites": [["C", "2a", 0.0024, 0, 0.2799], ["C", "2a", 0.0091, 0.3655, 0.3528], ["C", "2a", 0.0429, 0.0301, 0.5979], ["C", "2a", 0.0643, 0.6729, 0.6932], ["C", "2a", 0.0838, 0.5759, 0.0572], ["C", "2a", 0.1294, 0.0202, 0.2898], ["C", "2a", 0.1379, 0.385, 0.3584], ["C", "2a", 0.1564, 0.9956, 0.5841], ["C", "2a", 0.1975, 0.2159, 0.3268], ["C", "2a", 0.1955, 0.6535, 0.696], ["C", "2a", 0.2251, 0.3257, 0.0202], ["C", "2a", 0.2273, 0.447, 0.9277], ["C", "2a", 0.2311, 0.8043, 0.6277], ["C", "2a", 0.2871, 0.4835, 0.7541], ["C", "2a", 0.2893, 0.368, 0.8561], ["C", "2a", 0.2912, 0.125, 0.0491], ["C", "2a", 0.339, 0.7618, 0.5978], ["C", "2a", 0.3594, 0.0522, 0.9855], ["C", "2a", 0.3625, 0.1724, 0.8899], ["C", "2a", 0.3861, 0.4333, 0.712], ["C", "2a", 0.4088, 0.5749, 0.6323], ["C", "2a", 0.4452, 0.1067, 0.8336], ["C", "2a", 0.4608, 0.2404, 0.7533], ["H", "2a", 0.0138, 0.676, 0.4357], ["H", "2a", 0.0112, 0.5675, 0.9674], ["H", "2a", 0.0462, 0.3458, 0.7467], ["H", "2a", 0.0348, 0.5852, 0.1176], ["H", "2a", 0.1448, 0.7199, 0.0671], ["H", "2a", 0.1774, 0.8826, 0.2695], ["H", "2a", 0.1904, 0.5345, 0.3933], ["H", "2a", 0.1917, 0.112, 0.5381], ["H", "2a", 0.1791, 0.6025, 0.9081], ["H", "2a", 0.2965, 0.2319, 0.3317], ["H", "2a", 0.2893, 0.035, 0.1233], ["H", "2a", 0.3613, 0.877, 0.5423], ["H", "2a", 0.4141, 0.9018, 0.0091], ["H", "2a", 0.4848, 0.5356, 0.6018], ["H", "2a", 0.4999, 0.9567, 0.86], ["O", "2a", 0.161, 0.3843, 0.088], ["Br", "2a", 0.4121, 0.6598, 0.3072]], "relaxed_in": "r²SCAN+rVV10", "starting_structure": "a measured one from the Crystallography Open Database"}, "ground_state": {"method": "r²SCAN+rVV10", "program": "dft", "energy_above_hull_meV_per_atom": 186, "magnetic_order": "none"}, "notes_on_the_results": {"notes": ["Without the coupling, neither edge is a threefold level that lies clear of the other bands, so no split-off energy is given.", "Spins at the valence edge: the band's two branches lie within 1 meV of each other. Near the zone-boundary point k = (0.5, 0, 0) they have no splitting that is linear in k, or one with a coefficient under 0.05 eV Å.", "Spins at the conduction edge: the band's two branches lie 1.0 meV apart. The edge lies 0.166 Å⁻¹ from the zone-boundary point k = (0, 0.5, 0.5), where time reversal makes them meet, and 2.4 meV lower than the band there. That is more than the splitting, so the edge has been moved by something else, and no linear coefficient describes it."]}, "run_times": {"this_property": ["r²SCAN single point, 2 runs (80 atoms): 13 s (12 k-points) and 27 s (54 k-points) on 16 vCPUs (Intel Xeon).", "r²SCAN single point with band energies, 3 runs (80 atoms, 12 k-points): from 18 s (bands at 38 k-points) to 37 s (bands at 48 k-points) on 16 vCPUs, summing to 77 s.", "r²SCAN+SOC single point with band energies (80 atoms, 12 k-points, with a search for the band edges over many further k-points): 6.2 min on 16 vCPUs (Intel Xeon).", "Together these used 2.2 vCPU-hours."]}}